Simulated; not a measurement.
{"formula": "Sb2SeS2", "space_group": "Pnma", "property": "relaxed structure and formation energy", "method": {"name": "r²SCAN+rVV10", "program": "dft", "known_error": "On compounds with a large volume per atom in our tests, it missed measured formation enthalpies by 0.06 eV per atom and volumes by 1.7% on average. Its competing phases and elements may have used any of our builds. Put on one zero, their energies agreed within 0.13 meV per atom in nine of ten, but about one magnetic run in fifty ended in another state."}, "notes": ["A learned potential took the relaxation's first steps, and DFT finished it. No distortion of lower symmetry was looked for, except any that an order of spins or orbitals brings, so the crystal may be unstable against one.", "The values with spin–orbit coupling rest on a further run, with no atom moved. All the others leave it out.", "The hull is built from a list of measured and predicted phases of these elements, in the same method. Most of those were relaxed by a learned potential and then loosely by DFT, which in a few left the potential's cell as it was.", "A label such as Sb1 counts that element's sites, in the structure's order.", "The formation energy is relative to rhombohedral Sb, trigonal Se and orthorhombic S₈.", "Without spin–orbit coupling, a narrow gap in r²SCAN+rVV10 of a compound of Sb, Te, Hg or Tl can be too wide as well as too narrow."], "caution": "Some of these results are doubtful; see the notes after them.", "structure": {"cell": {"a": 8.658, "b": 5.49, "c": 11.823}, "sites": [["Sb", "4c", 0.138, 0.25, 0.2345], ["Sb", "4c", 0.1504, 0.25, 0.9054], ["Se", "4c", 0.3411, 0.25, 0.0732], ["S", "4c", 0.3635, 0.25, 0.7662], ["S", "4c", 0.4018, 0.25, 0.3962]], "relaxed_in": "r²SCAN+rVV10", "before_relaxation": {"source": "a calculated one from the Alexandria database", "space_group": "Pnma", "cell": {"a": 8.93, "b": 5.537, "c": 12.02}, "sites": [["Sb", "4c", 0.1398, 0.25, 0.2386], ["Sb", "4c", 0.1467, 0.25, 0.9061], ["Se", "4c", 0.3314, 0.25, 0.0742], ["S", "4c", 0.361, 0.25, 0.7735], ["S", "4c", 0.4059, 0.25, 0.3897]]}}, "values": {"formation_energy_eV_per_atom": -0.22, "energy_above_hull_meV_per_atom": 89, "cohesive_energy_eV_per_atom": 3.11, "band_gap_eV": 0.53, "gap_is_direct": false, "least_direct_gap_eV": 0.63, "density_g_per_cm3": 4.57, "volume_Å3_per_atom": 28.1, "magnetic_order": "none", "formation_energy_with_spin_orbit_eV_per_atom": -0.212, "band_gap_with_spin_orbit_eV": 0.51, "least_direct_gap_with_spin_orbit_eV": 0.59, "dimensions_of_bonding": 3, "is_polar": false, "nearest_neighbours_Å": {"Sb–S": 2.47, "Sb–Se": 2.58}, "neighbours": {"Sb1": "4 S (1 at 2.56, 2 at 2.77 and 1 at 2.98 Å) and 2 Se at 2.59 and 3.43 Å [SbS₄Se₂ octahedron, uneven bonds, angles 79 to 99°]", "Sb2": "5 S (1 at 2.47, 2 at 2.78 and 2 at 3.18 to 3.21 Å) and 1 Se at 2.58 Å", "Se": "3 Sb (1 at 2.58, 1 at 2.59 and 1 at 3.43 Å, the nearest two 98° apart)", "S1": "4 Sb (1 at 2.47, 2 at 2.77 and 1 at 3.21 Å)", "S2": "5 Sb at 2.56 to 3.18 Å"}, "shortest_distances_of_other_pairs_Å": {"Sb–Sb": 3.87}, "lowest_mixture_of_other_formulas": [{"formula": "Sb2S3", "space_group": "Pnma", "share_of_atoms": 0.667, "formation_energy_eV_per_atom": -0.319, "structure_is_from": "the Materials Project"}, {"formula": "Sb2Se3", "space_group": "Pnma", "share_of_atoms": 0.333, "formation_energy_eV_per_atom": -0.289, "structure_is_from": "the Materials Project"}], "energy_above_that_mixture_meV_per_atom": 89}, "measured": ["Measured on Sb2S2Se (alloy, Pnma): band gap 1.42 eV (film, optical transmission)."], "notes_on_the_results": {"notes": ["With a gap as narrow as this crystal's, r²SCAN+rVV10 can put the wrong valley lowest, as it does in Ge.", "Through its 2 Se and 4 S, Sb1 shares edges with 7 Sb, and corners with 4 Sb (Sb–S/Se–Sb 164 to 172°). Through its 1 Se and 5 S, Sb2 shares edges with 7 Sb, and corners with 6 Sb (Sb–S/Se–Sb 161 to 178°).", "Another structure of this formula, one built by analogy with a form of Sb₂Te₂Se, in space group R-3m, whose strongest bonds, judged by their lengths, form layers, lies 13 meV per atom below the crystal. That structure has a formation energy of −0.233 eV per atom and 25.3 Å³ per atom, and is listed with 5 atoms in its primitive cell. On its own mesh of k-points, that structure's gap is 0.6 eV in r²SCAN+rVV10 (a full calculation, which looks between those k-points, may find it up to 1 eV narrower, or closed).", "No moments survive from a start with parallel spins.", "The band gap is indirect, from a point near k = (0, 0.48, 0) to the zone-boundary point k = (0, 0.5, 0.5). At their nearest, the two edges' k-points lie 0.27 Å⁻¹ apart. The least direct gap lies at a point near k = (0, 0.48, 0). Here k is in the reciprocal axes of the conventional cell."]}, "run_times": {"relaxation_and_ground_state": ["The learned potential PET-MAD, first guess at the structure, which DFT may not use (20 atoms): 12 s on 4 vCPUs (Intel Xeon).", "r²SCAN+rVV10 single point, 3 runs (20 atoms): from 20 s (80 k-points) to 26 s (45 k-points) on 4 vCPUs, summing to 69 s.", "r²SCAN+rVV10 relaxation (20 atoms, 36 k-points, 9 steps): 5 s on one H100 GPU.", "r²SCAN+rVV10 single point with band energies (20 atoms, 54 k-points, bands at 79 k-points): 47 s on 16 vCPUs (Intel Xeon).", "r²SCAN+rVV10 single point with band energies, 3 runs (20 atoms, 54 k-points): from 28 s (bands at 33 k-points) to 31 s (bands at 22 k-points) on 4 vCPUs, summing to 87 s.", "r²SCAN+rVV10+SOC single point with band energies (20 atoms, 45 k-points, bands at 15 k-points): 24 s on 16 vCPUs (AMD EPYC).", "Together these used 30 vCPU-minutes and 5 s of an H100."]}}